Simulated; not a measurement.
{"formula": "BaBiSbO6", "space_group": "P-31c", "property": "point defect", "of": {"defect": "Bi on Sb's site"}, "method": {"name": "r²SCAN supercell at one k-point, searched from several starting structures in PBEsol, relaxed in VASP, given its energies by single points in our DFT code, corrected for its size, and set against HSE06's band edges", "program": "VASP 6.6.1 for the supercells' structures, with our DFT code for their energies, our DFT code for the band edges and the permittivity, and pydefect 0.10.1 for the correction", "known_error": "This sort of defect wasn't checked systematically, but donors' levels deeper than 0.1 eV were 0.4 eV from measured ones on average, and anion vacancies' 0.6 eV; formation energies were 0.5 eV off for Schottky and Frenkel pairs, nearly all in halides, and a like calculation of neutral oxygen vacancies was 0.8 eV off. All those tests but the oxygen vacancies' had VASP's energies for the supercells, and not our DFT code's. The cells weren't relaxed again in our DFT code, which would usually change the energies only slightly."}, "notes": ["Charges from +2 to −2 were calculated, in a supercell of 54 atoms whose images lie 9.5 Å apart. There, at one mean-value k-point, away from Γ, VASP relaxed 15 defect structures with PBEsol, and then, with r²SCAN, the best at each charge that the defect held. A relaxation stops, often at its first step in the second functional, once it is predicted to gain under 4 meV more in the first or 8 meV in the second, and that gain is counted. One that runs out of steps may have up to 50 meV left. The size correction (after Kumagai and Oba) uses a static permittivity of 8.1 to 11.6 by axis.", "An electron that might trap itself beside it wasn't sought. Only the nearest neighbours are listed, so longer bonds may be left out. In such a compound of Bi, HSE06's gap may be too wide as well as too narrow, and the levels' depths err with it. The edges' error also passes into the formation energies of charged states, and of those with a shallow or localised carrier.", "The remaining notes are on the crystal's structure and ground state.", "The gap in r²SCAN is typically 20 to 30% too narrow, by our tests."], "caution": "Some of these results are doubtful; see the notes after them.", "values": {"host_band_gap_eV": 3.36, "stable_charges": [0], "transition_levels": [], "formation_energy_with_fermi_level_at_valence_band_top_eV": {"0": 0.02}, "formation_energy_with_fermi_level_in_mid_gap_eV": 0.02, "growth_for_these_energies": {"chemical_potentials_from_elements_at_0_K_eV": {"Bi": -3.02, "Sb": -5.63}, "in_equilibrium_with": ["solid BaBi₂O₆ (structure by analogy)", "solid BaSb₂O₆ from the Materials Project", "solid Bi₄O₇ from the Materials Project", "solid Ba₂Bi₂O₇ (structure by analogy)"]}}, "structure": {"cell": {"a": 5.469, "c": 11.574}, "sites": [["Ba", "2b", 0, 0, 0], ["Bi", "2c", "1/3", "2/3", 0.25], ["Sb", "2d", "2/3", "1/3", 0.25], ["O", "12i", 0.0149, 0.39, 0.6507]], "relaxed_in": "r²SCAN", "starting_structure": "a calculated one from the Alexandria database"}, "ground_state": {"method": "r²SCAN", "program": "our DFT code", "energy_above_hull_meV_per_atom": 3, "magnetic_order": "none"}, "notes_on_the_results": {"notes": ["Aligned by the mean electrostatic potential, HSE06's valence-band top lies 0.77 eV below r²SCAN's, and its conduction-band bottom 0.26 eV above r²SCAN's, whose gap is 2.32 eV with the supercell's settings. These values leave out spin–orbit coupling, which widens the ground state's gap by 0.03 eV. Unless it is said below, a deep level stays put while those edges move, so its depth changes by that edge's shift.", "The formation energies and levels are from single points in our DFT code with r²SCAN, at the same k-point, on the structures that VASP relaxed: the perfect cell's and the defect's at charges of +2, +1 and 0, and also as the trapped hole distorts it. The elements' energies are our DFT code's too, as the chemical potentials are. The structures, the spins, the orbitals that decide which states count and the relaxation that follows a capture are VASP's. So are r²SCAN's own gap and band edges above, and the energy by which the perfect crystal traps a carrier, which therefore compares only roughly with the energies here.", "At a charge of 0, it has 6 O at 2.11 Å, where Sb had 6 O at 2.00 Å. At a charge of +1 the defect has the localised hole. It is shared by two O, which close from 2.75 to 2.42 Å and hold 45% of its orbital each.", "At a charge of +2 it or the atoms near it can rearrange, but the best such structure that was found misses being stable by 0.52 eV where it comes nearest: it has 6 O at 2.06 to 2.18 Å, where Sb had 6 O at 2.00 Å, and lies 0.4 Å off the site.", "By these energies the crystal can't form from O₂ at 1000 K and 1 bar (−1.10 eV for O), so, of the growths that its competing phases allow, the one that needs the least of that gas is taken, whether or not it is the best. These energies put the crystal 3 meV per atom above its competing phases of other formulas, which is within the functional's error, so it is taken as level with them, which narrows the chemical potentials' range or fixes them.", "The following capture's numbers are only for information, and aren't settled, since the energy of one of its two charges isn't. At a charge of +1 the defect can capture an electron from the conduction-band bottom, which frees 2.76 eV. The atoms then move, by 3.8 amu^½ Å in mass-weighted distance, and give 1.35 eV to phonons, so the emission peaks at 1.41 eV. Of that relaxation, 0.35 eV is the correction for the cell's size, mostly for the ions' polarisation beyond it. The motion and its forces are only those within the cell. By the forces that set off that motion, the phonons' mean energy is 48 meV, and so the Huang–Rhys factor is 28. That makes the band 0.60 eV wide at half its height in the cold, and 0.70 eV at 300 K. The two states' parabolas cross 0.37 eV up, which is the classical barrier to capture without light. Any error in HSE06's gap passes into these energies.", "A hole traps itself beside it by 0.60 eV, and in the perfect crystal by 0.76 eV, both by VASP, so the defect hardly binds it, and the energy and levels at a charge of +1 aren't counted.", "These numbers aren't settled, and are only for information. With the Fermi level at the valence-band top, the formation energy came out at −0.07 eV at a charge of +2 and −0.58 eV at +1. A localised carrier's energy is from an orbital of the distorted cell without it, and moves with its band edge from r²SCAN to HSE06. Counted from the valence-band top, the runs put the level (+1/0) at 0.60 eV."]}, "run_times": {"this_property": ["Our DFT code, r²SCAN single point (18 atoms, 48 k-points): 9 s on 4 vCPUs (AMD EPYC).", "Our DFT code, HSE06 single point with band energies (18 atoms, 48 k-points, bands at 1 k-point): 61 s on 16 vCPUs (AMD EPYC).", "Our DFT code, r²SCAN single point with band energies (18 atoms, 75 k-points, bands at 4 k-points): 12 s on 4 vCPUs (AMD EPYC).", "Our DFT code, r²SCAN DFPT Γ-point phonons, permittivity and Born charges with their ground state (18 atoms, 75 k-points, further k-points of its own for the field's response): 55 s on 16 vCPUs (AMD EPYC).", "pydefect, finite-size charge corrections, 19 runs: 2 to 5 s each on 4 vCPUs (AMD EPYC), summing to 55 s.", "Our DFT code, r²SCAN single point, 5 runs (54 atoms, 1 k-point): from 12 s to 66 s (spin-polarised, charged cell) on 4 vCPUs (Intel Xeon), summing to 2.5 min.", "Our DFT code, r²SCAN single point with band energies (18 atoms, 75 k-points, bands at 13 k-points): 16 s on 4 vCPUs (Intel Xeon).", "Its runs, timed or not, include those on the perfect crystal, and any on an element, but not those behind its hull of competing phases."]}}